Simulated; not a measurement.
{"formula": "CaPbCu2F8", "space_group": "I-4", "property": "magnetic ground state among collinear orders", "method": {"name": "r²SCAN", "program": "dft", "known_error": "On insulators without a U in our tests, it told rightly whether a magnet has a net moment or is an antiferromagnet in 124 of 135, missed measured ordered moments by 0.4 μB on average, and gave an order to 9 of 22 that really have none. Its competing phases and elements may have used any of our builds. Put on one zero, their energies agreed within 0.13 meV per atom in nine of ten, but about one magnetic run in fifty ended in another state."}, "notes": ["The moments are spins alone, and a site's is that within a sphere whose radius is about 0.4 of its atom's shortest bond.", "A label such as Cu1 counts that element's sites, in the structure's order.", "The values with spin–orbit coupling rest on a further run, with no atom moved and the spins started along c. All the others leave it out."], "caution": "Some of these results are doubtful; see the notes after them.", "structure": {"cell": {"a": 5.586, "c": 10.548}, "sites": [["Ca", "2a", 0, 0, 0], ["Pb", "2c", 0, 0.5, 0.25], ["Cu", "2b", 0, 0, 0.5], ["Cu", "2d", 0, 0.5, 0.75], ["F", "8g", 0.1216, 0.2041, 0.8074], ["F", "8g", 0.1587, 0.7158, 0.4506]], "relaxed_in": "r²SCAN", "starting_structure": "a calculated one from the Alexandria database"}, "values": {"magnetic_order": "ferrimagnetic", "kind_of_order_is_decided_in_this_method": false, "net_moment_μB_per_formula_unit": 0.0, "site_moments_μB": {"Cu1": 0.76, "Cu2": -0.76, "F1": -0.05, "F2": 0.05}, "with_spin_orbit": {"sizes_of_spin_moments_μB": {"Cu": 0.76}}, "without_it_on_the_same_k_points": {"sizes_of_spin_moments_μB": {"Cu": 0.76}}, "list_of_orders": [{"order": "spins opposed in half of the Cu1–Cu2 pairs at 3.84 Å, all of the Cu1–Cu1 pairs at 5.59 Å and all of the Cu2–Cu2 pairs at 5.59 Å", "energy_meV_per_magnetic_atom": -0.5}, {"order": "spins opposed in 1/4 of the Cu1–Cu2 pairs at 3.84 Å, half of the Cu1–Cu1 pairs at 5.59 Å and half of the Cu2–Cu2 pairs at 5.59 Å", "energy_meV_per_magnetic_atom": -0.5}, {"order": "the ground state's order (spins opposed in all of the Cu1–Cu2 pairs at 3.84 Å, none of the Cu1–Cu1 pairs at 5.59 Å and none of the Cu2–Cu2 pairs at 5.59 Å)", "energy_meV_per_magnetic_atom": -0.4}, {"order": "parallel spins", "energy_meV_per_magnetic_atom": 0}]}, "ground_state": {"method": "r²SCAN", "program": "dft", "energy_above_hull_meV_per_atom": 79}, "notes_on_the_results": {"notes": ["By their coarse meshes of k-points, the list's energies can be several meV off.", "The lowest orders that were compared lie within 1 meV per magnetic atom of each other, so in this method the crystal would order only below about 10 K, if at all, unless other pairs of spins couple more strongly.", "The magnetic order is undecided, since the lowest states are too close to rank with confidence. One of them has a net moment of 2.0 μB per formula unit, and the values are for another. Its opposed Cu moments are equal, as in an antiferromagnet, and it counts as ferrimagnetic only because no symmetry relates their sites. Spins are opposed in all of the Cu1–Cu2 pairs at 3.84 Å.", "No state is clearly lower than this one, of those found from eight collinear starts. The list's distances and energies, per Cu, are from rougher runs with fewer k-points, on the structure relaxed from parallel spins. With the full k-points, and relaxed only where that promised a gain, this state lies 0.4 meV per Cu below parallel spins. Relaxing this order promised next to no gain, so its structure is the one to which the parallel start relaxed. The gap depends on the order: in r²SCAN and on the same k-points, another state, with a net moment of 2.0 μB per formula unit, has a gap that is 0.07 eV narrower. In the rougher runs, an opposed order at −0.5 meV per Cu has a gap in r²SCAN that is 0.17 eV wider than parallel spins'. The list leaves out further states, from −0.3 up.", "Without a U, the gap in r²SCAN of a compound with moments on an open d shell can be several times too narrow."]}}